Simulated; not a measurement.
{"formula": "Pt6Cu5Ga", "space_group": "Immm", "property": "orbital make-up of the electronic states", "method": {"name": "r²SCAN, with Löwdin's projections of the states", "program": "our DFT code", "known_error": "In our tests on 61 crystals, our DFT code and VASP agreed within 0.05 eV on a centre and 1 point on a share nine times in ten, but another choice of orbitals often changes a share by 10 to 60% of itself, and typically moves a centre by 0.1 eV, or by 0.3 for an early metal's d and 0.7 for a metal's p."}, "notes": ["Our DFT code projects the states on free atoms' orbitals, made orthogonal by Löwdin's method, and our own script averages over energy, so counts and shares are approximate.", "A shell's centre is the mean energy of the middle 80% of its filled states, over all its element's atoms, and its marks are the means around their 10% and 90% points. Its count includes its share of the bonds, so a formally empty shell has one too.", "Energies are from the Fermi level, and states are counted down to −12 eV, or −17 for Ga 4s and Ga 4p. A shell may have gaps between its marks, so its centre is a mean and needn't be a level. Weight in a distant band can pull a mark far out, and the centre too.", "Densities of states are of both spins, and are converged to about 5%, except beside narrow peaks and in dips. Those at the Fermi level are averaged over about 0.1 eV, so beside a steep edge they take in its tail.", "The rest of the states lies in shells that aren't named, such as most elements' outer s, or in no orbital, as between the atoms. Most metals' empty p shells aren't projected on, so their neighbours' counts and shares take in part of that weight.", "These states are calculated without spin–orbit coupling, which would split Pt 5d."], "values": {"filled_shells": {"Pt 5d": {"electrons_per_atom": 9.1, "centre_eV": -3.11, "lower_mark_eV": -5.5, "upper_mark_eV": -0.7}, "Cu 3d": {"electrons_per_atom": 9.7, "centre_eV": -2.34, "lower_mark_eV": -4.3, "upper_mark_eV": -0.9}, "Ga 4s": {"electrons_per_atom": 1.2, "centre_eV": -7.58, "lower_mark_eV": -9.8, "upper_mark_eV": -1.8}, "Ga 4p": {"electrons_per_atom": 2.3, "centre_eV": -4.73, "lower_mark_eV": -7.4, "upper_mark_eV": -1.4}}, "states_at_the_fermi_level_per_eV_per_atom": 0.41, "mean_states_per_eV_per_atom_in_ranges_from_the_fermi_level": {"−1.5 to 0 eV": 1.5, "−0.3 to 0 eV": 0.63, "0 to 0.3 eV": 0.35, "0 to 1.5 eV": 0.26}, "shares_at_the_fermi_level_percent": {"Pt 5d": 50, "Cu 3d": 24, "Ga 4p": 4, "Ga 4s": 2, "the rest": 21}, "states_at_the_fermi_level_per_eV_per_atom_of_its_element": {"Pt 5d": 0.4, "Cu 3d": 0.23, "Ga 4s": 0.077, "Ga 4p": 0.2}}, "structure": {"cell": {"a": 3.955, "b": 6.984, "c": 11.824}, "sites": [["Pt", "4g", 0, 0.2563, 0], ["Pt", "8l", 0, 0.2465, 0.3336], ["Cu", "2b", 0, 0.5, 0.5], ["Cu", "4i", 0, 0, 0.1643], ["Cu", "4j", 0.5, 0, 0.3265], ["Ga", "2c", 0.5, 0.5, 0]], "relaxed_in": "r²SCAN", "starting_structure": "a calculated one from the Alexandria database"}, "ground_state": {"method": "r²SCAN", "program": "our DFT code", "energy_above_hull_meV_per_atom": 6, "magnetic_order": "none"}, "notes_on_the_results": {"notes": ["Within 1.5 eV of the Fermi level the density of states, per eV and atom and averaged over about 0.1 eV, is highest (2.44) at −1.45 eV. Within 1.5 eV of the Fermi level it is lowest (0.20) at +1.15 eV."]}, "run_times": {"this_property": ["Our DFT code, r²SCAN single point with density of states (12 atoms, 10×10×10 k-mesh, 18×18×18 k-mesh for the density of states): 83 s on 16 vCPUs (AMD EPYC)."]}}